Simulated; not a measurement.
{"formula": "Ti4Ni2O", "space_group": "Fd-3m", "property": "phonon-limited electrical resistivity", "method": {"name": "An attempt at harmonic phonons and their coupling to each spin's electrons by linear response in PBEsol, without spin–orbit coupling", "program": "dft", "known_error": "It leaves out magnons and disorder of the spins, and in our tests it gave 0.24 to 0.79 times the measured resistivities of seven magnets that are ordered at 300 K, and Fe's current a polarisation of 21%, against 77% measured in a film (arXiv:2412.20531)."}, "notes": ["It's in PBEsol since we don't run r²SCAN's linear response on magnets.", "The remaining notes are on the crystal's structure and ground state.", "r²SCAN can give a metal moments that are too large, or that the real one lacks, and can choose the wrong order."], "caution": "Some of these results are doubtful; see the notes after them.", "structure": {"origin_choice": 2, "cell": {"a": 11.285}, "sites": [["Ti", "16c", 0, 0, 0], ["Ti", "48f", 0.4416, 0.125, 0.125], ["Ni", "32e", 0.207, 0.207, 0.207], ["O", "16d", 0.5, 0.5, 0.5]], "relaxed_in": "r²SCAN", "starting_structure": "a measured one from the Crystallography Open Database"}, "values": {"resistivity_300K_microohm_cm": null}, "ground_state": {"method": "r²SCAN", "program": "dft", "energy_above_hull_meV_per_atom": 0, "magnetic_order": "ferromagnetic"}, "notes_on_the_results": {"notes": ["No value is given. PBEsol loses or turns 88% of its moments, so the response would be of another state than the ground state's. Either state may be the real one.", "Its moments change by 100% with the smearing and k-points of the linear response, so they are too fragile for it.", "The run wasn't on the structure given, but on the one to which it relaxes again in PBEsol."]}, "run_times": {"this_property": ["PBEsol single point (28 atoms, 3×3×3 k-mesh, spin-polarised): 16 s on 4 vCPUs (AMD EPYC).", "PBEsol single point (28 atoms, 7×7×7 k-mesh, spin-polarised): 19 s on 16 vCPUs (AMD EPYC).", "PBEsol relaxation (28 atoms, 5×5×5 k-mesh, spin-polarised, 6 steps): 26 s on 16 vCPUs (AMD EPYC).", "PBEsol DFPT electron–phonon coupling with its ground state and Boltzmann resistivity, out of memory (28 atoms, 108 k-points, 4-point q-mesh, spin-polarised): 3.3 h on 60 vCPUs (Intel Xeon).", "Together these used 201 vCPU-hours."]}}